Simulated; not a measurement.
{"fragment": "Co(iPr-amd)2", "formula": "CoC16H34N4", "covered_by": "N(CH3)2*, 3 in the cell, or 1.9 a nm²", "abbreviations": {"iPr-amd": "N,N'-diisopropylacetamidinate, C8H17N2"}, "face": "CoSi(100)", "about": "Part of a network of reactions for the thermal atomic layer deposition of CoSi on itself. The slab was cut from the crystal at rev-vdW-DF2's lattice (a = 4.419 Å), and is 7.5 Å thick, with its lowest 50% of atoms held and Co and Si outermost. In rev-vdW-DF2 it had the lowest surface energy, by only 1 to 3%, of 29 endings of 6 low-index faces that aren't polar, each in its smallest cell, at chemical potentials midway between those of the film's equilibria with its two neighbouring solids. In rev-vdW-DF2's tests of this slab with Cl, CO and an adatom, a finer k-mesh than the energies' moved an energy of adsorption by up to 0.008 eV (0.5%), a wider cell (where the site was the same) by 0.005 eV (0.3%), and more held layers by 0.01 eV (0.7%), where the percentages are of those energies' mean size. The clean slab has no moment in rev-vdW-DF2, but r²SCAN+rVV10 has a magnetic state that is 20 meV an atom lower, which isn't used.", "method": "Plane-wave PAW DFT in our DFT code. rev-vdW-DF2 made the structures and vibrations, from starts that learned potentials proposed, and r²SCAN+rVV10, optB88-vdW and RPBE are single points on those structures. optB88-vdW is close kin to rev-vdW-DF2, so their agreement shows little. RPBE has no dispersion, so it binds large fragments too weakly, to the slab and to each other. A star marks what is adsorbed. Energies are electronic, with no zero-point energy unless they say so. PET-MAD ran with D3 dispersion. The slab is Co64Si64, with its lowest 64 atoms held, in a cell of 1.56 nm² by 30 Å, with a dipole correction. Its k-mesh is 2×2 shifted for structures and 2×2 shifted for energies, which are extrapolated from a Gaussian smearing of 0.2 eV. Each energy had a search for lower electronic states. rev-vdW-DF2's also tested for a magnet, and the other methods have spin only where it found one. In a bond or a structure the slab's atoms are marked (s) and the layer's (l), and z is from the slab's highest atom under the layer alone. Atoms count as bonded within 1.22 times the sum of their covalent radii plus 0.1 Å, and hollows of different stacking aren't told apart. Wavenumbers are with the slab held still, so by the reduced mass the stretch of a bond to one of its atoms is too low, by up to about half where that atom is much the lighter. The layer is held still too, so the stretch of a heavy atom's bond to one of its light atoms can be several times too low. The layer's copies are spectators, and whatever the equation names is added to them. Every structure has that same count, which stay whole on the slab but are arranged anew, and its energy is taken against the layer alone, as its own search arranged it, which needn't be the lowest way. What is added can squeeze the spectators into the rest of a small cell, which can cost more than on a wide face at this coverage. Only a metal atom that is added, bare or in a complex, may bond to spectators, and not if one of its ligands is their like. Any other bond to one counts as another species, and so as another step. Whether such a layer would form, or last at a process's temperature, isn't tested here.", "the_layer_alone_in_rev-vdW-DF2": {"copies_by_their_bonds": {"N to 1 Co and 1 Si": 3}}, "known_errors": ["Against 9 binding energies of H, O and small molecules on Ru, Rh and Ir, derived from measurements, the mean absolute error was 0.33 eV (29% of the mean size) in rev-vdW-DF2, 0.49 (43%) in r²SCAN+rVV10, 0.33 (29%) in optB88-vdW and 0.29 (25%) in RPBE. In rev-vdW-DF2, all of them were too strong. RPBE's error is mostly that of NH₃ and two alkanes, which it binds too weakly or not at all. In rev-vdW-DF2, 7 differences between them of over 0.2 eV (0.61 on average) were 25% off, and 100% had the right sign. So rev-vdW-DF2 missed our pass mark (0.2 eV and 25%, with differences under 50% off and 85% right in sign). Trends between faces are barely tested. No measured case had a halogen, a precursor or a large ligand, or was on Mo or a compound.", "In all 26 whole reactions that were checked against tabulated enthalpies (of metal halides, carbonyls and RuO₄), all four methods put the way from the gaseous precursor to the film too far uphill, by a mean 1.6 to 1.9 eV a molecule (47% to 57% of the mean size). Their spread doesn't show this error, and how it's shared among the steps is unknown.", "That check is of clean faces. Among spectators only two values were checked, water's binding among O on Ru and CO's barrier to burning among O on Rh (with 0.44 of a layer, against the measured 0.5), and the mean absolute error was 0.18 eV (20% of the mean size) in rev-vdW-DF2, 0.33 (37%) in r²SCAN+rVV10, 0.18 (21%) in optB88-vdW and 0.27 (30%) in RPBE. These are too few for a pass.", "A lower arrangement may exist. A fragment that is no step's reactant has seldom had such a start.", "Of 161 random states and tops on covered faces, a search twice as long from another seed found one lower by over 0.1 eV for 29 (18%), by 1.12 eV at most, and only a higher one for 25. It found one for 1 of the 2 that had none.", "In 14 random cases with no spin in the narrower cells, VASP's r²SCAN+rVV10 gave the saddles' heights over their two ends within 0.008 eV of this program's on average (1.0% of their mean size), and 0.04 eV at worst."], "search": "The learned potential PET-MAD relaxed 56 starts, and then 32 changes to the lowest. The starts brought the free molecule down onto the layer or into a hole in it, or took its poses from the clean face, so a lower form may lie behind a barrier. One more had DFT's state on the clean face, held while the spectators settled. Another learned potential relaxed the lowest again. DFT relaxed 7 of the proposed structures. The given state is from one that was taken from the path of a step.", "reaction": "Co(iPr-amd)2(g) → Co(iPr-amd)2*", "its_energy_eV": {"covered": {"rev-vdW-DF2": -2.96, "r²SCAN+rVV10": -2.68, "optB88-vdW": -3.19, "RPBE": 2.33, "range": "5.52 eV, 198% of their mean size (0.51 eV without RPBE)", "signs": "differ, but only by RPBE's"}, "clean": {"rev-vdW-DF2": -4.35, "r²SCAN+rVV10": -3.99, "optB88-vdW": -4.43, "RPBE": -0.25}}, "rise_from_the_clean_face_eV": {"rev-vdW-DF2": 1.39, "r²SCAN+rVV10": 1.3, "optB88-vdW": 1.24, "RPBE": 2.59, "range": "1.35 eV, 83% of their mean size (0.15 eV without RPBE)", "signs": "agree"}, "entrance": "PET-MAD pressed the molecule through the layer onto the slab and lifted it off in several ways, and DFT relaxed only the highest point of the lowest one or two, with the height of its centre held and springs that keep its bonds from stretching far, which can raise it. A point whose layer then moved by over 0.8 Å is passed over, so the easiest way in may be lower. It lay 3.4 Å from the slab, and at -0.48 eV against the free molecule in rev-vdW-DF2. So no clear barrier over the gas was seen, but the potential may hide one further in. The layer moved by up to 0.5 Å in that relaxation, so a point further in may lie higher.", "in_rev-vdW-DF2": {"bonded": "Co to 3 Co and 2 Si; N to 1 Si; N to 1 Co (×2)", "bonded_on_the_clean_face": "Co to 3 Co and 2 Si; N to 1 Si (×2); N to 1 Co (×2)", "bonds_to_the_slab_Å": {"Co1–Si(s)": [2.26, 2.27], "Co1–Co(s)": [2.63, 2.65, 2.66], "N7–Si(s)": [1.91], "N18–Co(s)": [2.0], "N45–Co(s)": [2.0]}, "own_bonds_Å": {"C2–C6": 1.51, "C6–N7": 1.34, "N7–C8": 1.49, "C8–C10": 1.52, "C8–C14": 1.55, "Co1–N18": 2.23, "C6–N18": 1.37, "N18–C19": 1.51, "C19–C21": 1.52, "C19–C25": 1.53, "C29–C33": 1.52, "Co1–N34": 1.94, "C33–N34": 1.35, "N34–C35": 1.49, "C35–C37": 1.55, "C35–C41": 1.53, "C33–N45": 1.33, "N45–C46": 1.48, "C46–C48": 1.54, "C46–C52": 1.54}, "bader_charge_e": -1.06, "bader_charges_e": {"Co1": 0.2, "C2": 0.02, "C6": 0.93, "N7": -1.34, "C8": 0.32, "C10": 0.02, "C14": 0.03, "N18": -1.04, "C19": 0.32, "C21": -0.0, "C25": 0.01, "C29": 0.01, "C33": 0.99, "N34": -1.07, "C35": 0.34, "C37": 0.02, "C41": 0.01, "N45": -1.08, "C46": 0.32, "C48": 0.0, "C52": 0.0}, "work_function_eV": {"the_layer_alone": 3.86, "with_it": 3.0}, "moment_of_the_cell_μB": 1.16, "to_the_nearest_spectators_Å": ["H36–H(l) 2.14", "H42–H(l) 2.21", "N7–H(l) 2.36"], "structure_Å": "Co1 0.00 0.00 1.21; C2 -1.43 -2.02 4.14; H3 -1.06 -1.07 4.51; H4 -2.39 -2.21 4.64; H5 -0.72 -2.78 4.46; C6 -1.58 -1.99 2.64; N7 -1.37 -3.11 1.94; C8 -0.89 -4.36 2.58; H9 -1.11 -5.13 1.82; C10 0.62 -4.32 2.74; H11 0.94 -3.54 3.44; H12 1.10 -4.08 1.75; H13 1.02 -5.28 3.07; C14 -1.58 -4.84 3.89; H15 -1.87 -5.89 3.79; H16 -2.49 -4.28 4.13; H17 -0.90 -4.77 4.75; N18 -1.91 -0.82 2.01; C19 -2.54 0.18 2.94; H20 -1.96 0.18 3.87; C21 -2.50 1.63 2.50; H22 -1.49 1.94 2.19; H23 -3.19 1.84 1.67; H24 -2.79 2.26 3.36; C25 -3.98 -0.23 3.28; H26 -4.63 -0.03 2.41; H27 -4.07 -1.29 3.54; H28 -4.36 0.38 4.12; C29 1.17 2.43 4.50; H30 1.11 3.51 4.60; H31 2.14 2.12 4.92; H32 0.38 2.00 5.13; C33 1.00 1.95 3.07; N34 0.75 0.63 2.88; C35 1.40 -0.35 3.79; H36 1.08 -1.32 3.38; C37 1.05 -0.38 5.31; H38 0.04 -0.02 5.55; H39 1.13 -1.41 5.66; H40 1.75 0.23 5.89; C41 2.92 -0.27 3.67; H42 3.22 -0.34 2.61; H43 3.39 -1.08 4.24; H44 3.29 0.69 4.07; N45 1.00 2.79 2.04; C46 1.07 4.23 2.35; H47 0.99 4.71 1.36; C48 -0.16 4.74 3.12; H49 -0.75 3.92 3.55; H50 -0.83 5.27 2.43; H51 0.11 5.42 3.94; C52 2.45 4.68 2.86; H53 2.71 4.34 3.87; H54 3.22 4.31 2.16; H55 2.52 5.78 2.84; Co(s) 0.27 -1.47 -0.95; Si(s) -0.77 0.80 -0.77; Si(s) 1.91 0.09 0.00; Co(s) -2.22 -0.83 0.03; Co(s) 0.84 2.27 0.12; Si(s) -1.24 -3.00 0.05; H(l) 2.55 -2.41 2.27; H(l) 4.75 0.96 1.71; H(l) -3.27 -4.51 1.86"}, "notes": ["Each method takes the free molecule at its own lowest spin, with 1 unpaired electron in rev-vdW-DF2, but 3 in r²SCAN+rVV10 and 3 in RPBE. On the surface they all began from rev-vdW-DF2's spin, so one that favours another may bind it too weakly, by up to several tenths of an eV."], "doubts": ["Some of these results are doubtful; see the notes after them."], "notes_on_the_results": {"doubts": ["Co(iPr-amd)2* has a moment, but r²SCAN+rVV10 would make the whole slab a magnet. So that method ran without spin, and its energy includes rev-vdW-DF2's change with spin, of -0.04 eV.", "Co(iPr-amd)2* on the clean face has a moment, but r²SCAN+rVV10 would make the whole slab a magnet. So that method ran without spin, and its energy includes rev-vdW-DF2's change with spin, of -0.08 eV."]}, "run_times": ["a search for a fragment's layers with the learned potential PET-MAD (218 atoms): 4,322 s on 16 vCPUs (AMD EPYC).", "anneals by molecular dynamics, and relaxations with a learned potential, and not DFT (155 atoms): 152 s on one shared H100.", "relaxations with a learned potential, and not DFT, 2 runs (155 to 210 atoms): 2 to 3 s each on one shared H100.", "rev-vdW-DF2 relaxation of a slab in our DFT code, 11 runs (155 to 210 atoms): 163 to 2,991 s each on 16 vCPUs (AMD EPYC, Intel Xeon).", "rev-vdW-DF2 single point on a slab in our DFT code, with a search for lower electronic states, 9 runs (155 to 210 atoms): 80 to 7,270 s each on 16 vCPUs (AMD EPYC, Intel Xeon).", "a search for a fragment's poses with the learned potential PET-MAD (183 atoms): 3,096 s on 16 vCPUs (AMD EPYC).", "a search for a fragment's poses among spectators with the learned potential PET-MAD (210 atoms): 3,593 s on 16 vCPUs (AMD EPYC).", "a search for spectators' places around a held fragment with the learned potential PET-MAD (210 atoms): 464 s on 16 vCPUs (Intel Xeon).", "r²SCAN+rVV10 single point on a slab in our DFT code, with a search for lower electronic states, 4 runs (155 to 210 atoms): 335 to 865 s each on 16 vCPUs (AMD EPYC, Intel Xeon).", "optB88-vdW single point on a slab in our DFT code, with a search for lower electronic states, 4 runs (155 to 210 atoms): 124 to 1,688 s each on 16 vCPUs (AMD EPYC, Intel Xeon).", "RPBE single point on a slab in our DFT code, with a search for lower electronic states, 4 runs (155 to 210 atoms): 63 to 6,246 s each on 16 vCPUs (AMD EPYC, Intel Xeon).", "rev-vdW-DF2 force constants of an adsorbate by finite differences in our DFT code, 10 runs (210 atoms): 1,863 to 3,227 s each on 16 vCPUs (AMD EPYC, Intel Xeon).", "rev-vdW-DF2 relaxation with a molecule's height held in our DFT code, with the learned potential PET-MAD choosing the steps, 2 runs (210 atoms): 1,574 to 2,630 s each on 16 vCPUs (AMD EPYC, Intel Xeon)."]}